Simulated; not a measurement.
{"step": "CH3C(O)NC* → CH3CO* + CN*", "face": "Rh(111)", "about": "Part of a network of reactions for the thermal atomic layer deposition of Rh on itself. The slab was cut from the crystal at rev-vdW-DF2's lattice (a = 3.811 Å), and is 6.6 Å thick, with its lowest 50% of atoms held. In rev-vdW-DF2's tests of this slab with Cl, CO and an adatom, a finer k-mesh than the energies' moved an energy of adsorption by up to 0.01 eV (0.6%), a wider cell (where the site was the same) by 0.04 eV (2.1%), and more held layers by 0.06 eV (3.0%), where the percentages are of those energies' mean size. The clean slab has no moment in rev-vdW-DF2, but r²SCAN+rVV10 has a magnetic state that is 3 meV an atom lower, which isn't used.", "method": "Plane-wave PAW DFT in our DFT code. rev-vdW-DF2 made the structures and vibrations, from starts that learned potentials proposed, and r²SCAN+rVV10, optB88-vdW and RPBE are single points on those structures. optB88-vdW is close kin to rev-vdW-DF2, so their agreement shows little, and RPBE has no dispersion, so it binds large fragments too weakly. A star marks what is adsorbed. Each fragment is alone in its cell on a clean face, where a film that grows is crowded and rough. Energies are electronic, with no zero-point energy unless they say so. The slab is Rh64, with its lowest 32 atoms held, in a cell of 1.01 nm² by 25 Å, with a dipole correction. Its k-mesh is 2×2 shifted for structures and 3×3 shifted for energies, which are extrapolated from a Gaussian smearing of 0.2 eV. Each energy had a search for lower electronic states. rev-vdW-DF2's also tested for a magnet, and the other methods have spin only where it found one. Wavenumbers are with the slab held still, so by the reduced mass the stretch of a bond to one of its atoms is too low, by up to about half where that atom is much the lighter. Reactants and products are each at their lowest found, and apart, from runs that aren't among those timed here. Atoms count as bonded within 1.22 times the sum of their covalent radii plus 0.1 Å, and hollows of different stacking aren't told apart.", "search": "The learned potential PET-MAD began 18 scans and 40 guesses with the bonds half made, and refined the lowest, which it also tried at 24 other places. Another learned potential climbed from 32 copies of the lowest tops. DFT tried 3 of the lowest paths, and a lower one may exist. Moves between sites and conformers are taken to be faster than the step. One calculator jumped between all these structures, which is the likely cause of any warning on its trajectory's energy.", "known_errors": ["Against 15 barriers of small molecules on Ru, Rh, Ir and NiAl, derived from measurements (three are those of functionals that match molecular beams, one of them RPBE), the mean absolute error was 0.41 eV (46% of the mean size) in rev-vdW-DF2, 0.50 (55%) in r²SCAN+rVV10, 0.35 (39%) in optB88-vdW and 0.16 (18%) in RPBE. On average rev-vdW-DF2 put the 7 from the gas 0.56 eV (77%) too low, the 5 splittings on the surface 0.29 eV (31%) too low and the 3 recombinations 0.28 eV (22%) too high. In rev-vdW-DF2, 29 differences between them of over 0.2 eV (0.87 on average) were 58% off, and 86% had the right sign. So rev-vdW-DF2 missed our pass mark (0.2 eV and 25%, with differences under 50% off and 85% right in sign). RPBE met it. Trends between faces are barely tested. No measured case had a halogen, a precursor or a large ligand, or was on Mo or a silicide.", "A random 162 steps were searched again on PET-MAD alone, about three times as hard and from another seed. In rev-vdW-DF2 its top was over 0.1 eV lower (about 14% of a typical barrier) in 24, and that much higher in 11. Only 10 of the lower ones were converged saddles that lead to the products, and those were at most 0.5 eV lower.", "As a test of the program alone, VASP made r²SCAN+rVV10 single points on the same structures for 1099 steps of smaller fragments without spin. Its barriers differed from our DFT code's by a mean 0.004 eV (0.6% of their mean size), and by at most 0.03."], "outcome": "The top is a saddle that was converged on DFT's forces, with a negative curvature along its mode. DFT relaxations from its two sides gave the structures before and after it. Those could stop at 0.05 eV/Å, so either may be a shelf and no true minimum.", "top_above_the_reactants_eV": {"rev-vdW-DF2": 1.03, "r²SCAN+rVV10": 1.02, "optB88-vdW": 1.04, "RPBE": 1.33, "range": "0.31 eV, 28% of their mean size (0.02 eV without RPBE)"}, "reaction_energy_eV": {"rev-vdW-DF2": 0.38, "r²SCAN+rVV10": 0.23, "optB88-vdW": 0.35, "RPBE": 0.52, "range": "0.29 eV, 78% of their mean size (0.15 eV without RPBE)", "signs": "agree"}, "rates": {"about": "By transition-state theory, at kT/h over the highest in free energy of the top and the two sides, with no tunnelling, diffusion or count of equivalent paths. Where two fragments meet, a constant is per site, and is to be multiplied by both coverages. The adsorbate's atoms vibrate harmonically on a rigid slab, with imaginary modes and those under 50 cm⁻¹ raised to that, which understates the entropy of what is loosely bound.", "°C": [200, 300, 400], "forward": {"rev-vdW-DF2_zero_point_change_to_the_top_eV": -0.08, "rev-vdW-DF2_prefactor_over_the_top_at_300_°C_per_s": "1.3e+12", "log10_rate_constant_per_s": {"rev-vdW-DF2": [1.9, 3.7, 5.0], "r²SCAN+rVV10": [2.1, 3.9, 5.1], "optB88-vdW": [1.8, 3.6, 4.9], "RPBE": [-1.2, 1.1, 2.8], "range": [3.3, 2.8, 2.3], "range_without_RPBE": [0.3, 0.3, 0.2]}}, "backward": {"rev-vdW-DF2_zero_point_change_to_the_top_eV": 0.0, "rev-vdW-DF2_prefactor_over_the_top_at_300_°C_per_s": "2.2e+11", "log10_rate_constant_per_s": {"rev-vdW-DF2": [4.4, 5.6, 6.4], "r²SCAN+rVV10": [3.0, 4.4, 5.4], "optB88-vdW": [4.0, 5.2, 6.1], "RPBE": [2.7, 4.2, 5.2], "range": [1.7, 1.4, 1.2], "range_without_RPBE": [1.4, 1.2, 1.0]}}}, "in_rev-vdW-DF2": {"apart": {"CH3C(O)NC*": "C to 3 Rh; O to 1 Rh", "CH3CO*": "C to 1 Rh; O to 1 Rh", "CN*": "C to 3 Rh; N to 2 Rh"}, "along_the_path": {"before": {"eV_against_the_top_on_the_structures_mesh": -0.48, "parting_N2–C3_Å": 1.37, "bonded": "C to 3 Rh; N to 1 Rh; O to 1 Rh"}, "top": {"eV_against_the_top_on_the_structures_mesh": 0.0, "parting_N2–C3_Å": 1.82, "bonded": "C to 3 Rh; N to 1 Rh; C to 1 Rh; O to 1 Rh"}, "after": {"eV_against_the_top_on_the_structures_mesh": -0.64, "parting_N2–C3_Å": 3.1, "bonded": "C to 3 Rh; N to 1 Rh; C to 1 Rh; O to 1 Rh"}}, "at_the_top": {"bonds_to_the_slab_Å": {"C1–Rh(s)": [1.99, 2.08, 2.11], "N2–Rh(s)": [2.18], "C3–Rh(s)": [2.09], "O8–Rh(s)": [2.08]}, "own_bonds_Å": {"C1–N2": 1.27, "N2–C3": 1.82, "C3–C4": 1.51, "C4–H5": 1.1, "C4–H6": 1.1, "C4–H7": 1.1, "C3–O8": 1.28}, "bader_charge_e": -0.72, "bader_charges_e": {"C1": 0.37, "N2": -0.99, "C3": 0.78, "C4": 0.04, "H5": 0.03, "H6": 0.04, "H7": 0.04, "O8": -1.02}, "work_function_eV": {"clean": 5.43, "with_it": 5.27}, "d_band_centre_of_the_bonded_atoms_when_clean_eV": -1.77, "largest_move_of_a_slab_atom_Å": 0.15, "wavenumbers_cm-1": "382i 128 132 179 219 228 311 323 356 409 440 477 572 906 967 1036 1277 1331 1406 1412 1432 2939 3010 3045", "structure_Å": "C1 0.00 0.00 1.33; N2 -0.81 -0.68 2.03; C3 -0.82 -2.50 2.04; C4 0.07 -2.86 3.20; H5 1.06 -2.40 3.09; H6 -0.40 -2.50 4.13; H7 0.18 -3.95 3.24; O8 -2.04 -2.87 2.06; Rh(s) -1.49 -0.59 -0.04; Rh(s) 1.37 -0.65 0.04; Rh(s) -0.06 1.71 0.14; Rh(s) -0.06 -2.93 0.14; Rh(s) -2.76 -2.97 0.11"}}, "run_times": ["a search for a fragment's poses with the learned potential PET-MAD (72 atoms): 682 s on 16 vCPUs (AMD EPYC).", "a search for a step's saddles with the learned potential PET-MAD (72 atoms): 1,082 s on 16 vCPUs (AMD EPYC).", "rev-vdW-DF2 search for a saddle and its ends in our DFT code, with the learned potential PET-MAD choosing the steps (72 atoms): 730 s on 16 vCPUs (AMD EPYC).", "rev-vdW-DF2 relaxation of a slab in our DFT code (64 atoms): 27 s on 16 vCPUs (AMD EPYC).", "rev-vdW-DF2 single point on a slab in our DFT code, with a search for lower electronic states, 3 runs (64 to 72 atoms): 18 to 511 s each on 16 vCPUs (AMD EPYC).", "r²SCAN+rVV10 single point on a slab in our DFT code, with a search for lower electronic states, 2 runs (64 to 72 atoms): 101 to 197 s each on 16 vCPUs (AMD EPYC).", "optB88-vdW single point on a slab in our DFT code, with a search for lower electronic states, 2 runs (64 to 72 atoms): 40 to 62 s each on 16 vCPUs (AMD EPYC).", "RPBE single point on a slab in our DFT code, with a search for lower electronic states, 2 runs (64 to 72 atoms): 29 to 51 s each on 16 vCPUs (AMD EPYC).", "searches for saddles and their ends with a learned potential, and not DFT (72 atoms): 6 s on one shared H100.", "rev-vdW-DF2 force constants of an adsorbate by finite differences in our DFT code, 2 runs (72 atoms): 734 to 1,136 s each on 16 vCPUs (AMD EPYC, Intel Xeon)."]}